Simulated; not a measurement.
{"formula": "HoNi10Si2", "space_group": "P4/nmm", "property": "magnetic ground state among collinear orders", "method": {"name": "r²SCAN", "program": "our DFT code", "known_error": "On metals of V to Ni other than oxides and halides in our tests, it told rightly whether a magnet has a net moment or is an antiferromagnet in 82 of 96, made strong magnets' net moments 14% too large on average, and gave moments to 13 of 22 that have no magnetic order. Its competing phases and elements may have used any of our builds. Put on one zero, their energies agreed within 0.13 meV per atom in nine of ten, but about one magnetic run in fifty ended in another state."}, "notes": ["The moments are spins alone, and a site's is that within a sphere whose radius is about 0.4 of its atom's shortest bond.", "A label such as Ni2 counts that element's sites, in the structure's order.", "Ho is calculated as trivalent, with its 4f electrons held in the core, so their moment and levels are left out. Its PAW file is pslibrary's, regenerated with an added f projector that was set by agreement with VASP.", "Plain r²SCAN's moments in the antiferromagnetic metals that we tested were about right where the measured ones are large, but 1 to 2 μB too high where those are about 2 μB or less. Plain r²SCAN also gives moments, small or large, to many metals that have no magnetic order."], "caution": "Some of these results are doubtful; see the notes after them.", "values": {"magnetic_order_without_4f_moments": "antiferromagnetic", "kind_of_order_is_decided_in_this_method": false, "net_moment_without_4f_moments_μB_per_formula_unit": 0.0, "site_moments_without_4f_moments_μB": {"Ni2": [0.11, -0.11], "Ni3": [0.25, -0.25]}, "list_of_orders": [{"order": "parallel spins", "energy_meV_per_magnetic_atom": -1.6}, {"order": "the ground state's order (spins opposed in all of the Ni3–Ni3 pairs at 4.03 Å)", "energy_meV_per_magnetic_atom": -0.9}, {"order": "no moments", "energy_meV_per_magnetic_atom": 0}]}, "structure": {"origin_choice": 2, "cell": {"a": 8.085, "c": 4.625}, "sites": [["Ho", "2c", 0.25, 0.25, 0.2197], ["Ni", "4d", 0, 0, 0], ["Ni", "8i", 0.25, 0.0256, 0.7285], ["Ni", "8i", 0.25, 0.6034, 0.2381], ["Si", "4e", 0, 0, 0.5]], "relaxed_in": "r²SCAN", "starting_structure": "a measured one from the Crystallography Open Database"}, "ground_state": {"method": "r²SCAN", "program": "our DFT code", "energy_above_hull_meV_per_atom": 11}, "notes_on_the_results": {"notes": ["By their coarse meshes of k-points, the list's energies can be several meV off.", "The magnetic order is undecided, since the lowest states are too close to rank with confidence. One of them has a net moment of 0.8 μB per formula unit, and the values are for another. Spins are parallel out to 2.95 Å, and opposed in all of the Ni3–Ni3 pairs at 4.04 Å and in none at 4.62 Å. The spins form (100) layers 1.2 to 1.7 Å apart, three up and three down. Only some starts reach its moments, and DFT often gives such a metal moments that the real one lacks, so this one's may not be real. In the real crystal, ordered 4f spins can induce such weak moments, and set their order.", "This is the lowest state found from 38 collinear starts. The list's distances and energies, per magnetic atom, are from rougher runs with fewer k-points, on the structure relaxed from parallel spins. With the full k-points, and relaxed only where that promised a gain, this state lies 0.2 meV per magnetic atom below parallel spins. The atoms that count as magnetic here are 2/5 of the Ni."]}}